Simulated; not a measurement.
{"formula": "MnWMoO6", "space_group": "Pc", "property": "Bader charges", "method": {"name": "r²SCAN+U (U = 1.7 eV on Mn, 3 eV on W and 2.7 eV on Mo), with Bader's analysis of the density", "program": "our DFT code", "known_error": "In our tests on over 100 crystals, our DFT code's and VASP's mean charges of an element differed by 0.01 e in the median, and by about 0.3 e at most, in perchlorates, where our DFT code's match a calculation with all the electrons."}, "notes": ["A Bader charge is not an oxidation state: in a salt it's usually smaller, and in an alloy it also counts how the atoms share the space.", "Our own script averages the atoms' charges, and gives any maximum of the density on a bond between two like atoms of a non-metal or metalloid to those atoms.", "The values leave out spin–orbit coupling.", "The remaining notes are on the crystal's structure and ground state.", "The gap in r²SCAN+U may be too narrow, but a U on Mo or W can also open a gap in a crystal that is really a metal.", "r²SCAN+U can choose the wrong magnetic order, or give one to a crystal that really has none.", "With a U, an order of the d orbitals can distort a crystal far more than it really does."], "structure": {"cell": {"a": 4.728, "b": 4.742, "c": 10.371, "beta": 116.39}, "sites": [["Mn", "2a", 0, 0.2457, 0], ["W", "2a", 0.3311, 0.257, 0.3358], ["Mo", "2a", 0.6728, 0.2447, 0.6708], ["O", "2a", 0.0508, 0.0297, 0.8296], ["O", "2a", 0.3103, 0.4424, 0.4927], ["O", "2a", 0.3969, 0.0495, 0.1883], ["O", "2a", 0.62, 0.4601, 0.8256], ["O", "2a", 0.6877, 0.072, 0.4975], ["O", "2a", 0.9925, 0.4545, 0.1874]], "relaxed_in": "r²SCAN+U (U = 1.7 eV on Mn, 3 eV on W and 2.7 eV on Mo)", "starting_structure": "a calculated one from the Alexandria database"}, "values": {"mean_charges_e": {"Mn": 1.62, "W": 3.2, "Mo": 2.42, "O": -1.21}, "mean_basin_volumes_Å3": {"Mn": 9.5, "W": 8.6, "Mo": 10.6, "O": 12.6}}, "ground_state": {"method": "r²SCAN+U", "program": "our DFT code", "energy_above_hull_meV_per_atom": 68, "magnetic_order": "ferrimagnetic"}, "notes_on_the_results": {"notes": ["The remaining notes are on the crystal's structure and ground state.", "The crystal's relaxation began in space group P4_2nm with 18 atoms in the primitive cell, and didn't keep that symmetry."]}, "run_times": {"this_property": ["Our DFT code, r²SCAN+U single point with Bader charges (18 atoms, 180 k-points, spin-polarised): 50 s on 16 vCPUs (AMD EPYC)."]}}